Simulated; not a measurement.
{"formula": "La2Ni3RuSb4", "space_group": "P-4m2", "property": "plasma frequency and Fermi velocity", "method": {"name": "r²SCAN", "program": "The DFT code and BoltzTraP2 26.3.1", "known_error": "In our tests on 28 metals, its plasma frequencies missed the measured ones by 13% in the median and were mostly too high, most of all in the magnets Fe and FeSn, at 1.7 and 2.6 times the measured."}, "notes": ["BoltzTraP2 interpolated the bands from 4356 irreducible k-points. The sums over the Fermi surface are at 300 K, without spin–orbit coupling. The plasma frequency is Drude's, unscreened. All electrons are taken to have one mean free path λ, which isn't calculated. Correlations that make electrons heavier are left out.", "These are the figures of the magnetic order that is given, and can change much with that order.", "The remaining notes are on the crystal's structure and ground state.", "The magnetic orders were compared without spin–orbit coupling, which is strong on Ru, and can change which is lowest.", "r²SCAN can give a metal moments that are too large, or that the real one lacks, and can choose the wrong order."], "caution": "The crystal's structure or ground state is in some doubt; see the notes after the results.", "values": {"plasma_frequency_eV": 3.26, "rms_fermi_velocity_1e5_m_per_s": 4.32, "resistivity_times_mean_free_path_1e-16_ohm_m2": 22.2, "lowest_plasma_frequency_eV": 2.57, "highest_plasma_frequency_eV": 3.55, "resistivity_times_mean_free_path_along_best_axis_1e-16_ohm_m2": 18.6, "resistivity_times_mean_free_path_along_worst_axis_1e-16_ohm_m2": 36.1, "spin_polarisation_of_current_percent": 13}, "structure": {"cell": {"a": 4.503, "c": 10.184}, "sites": [["La", "2g", 0, 0.5, 0.2443], ["Ni", "1a", 0, 0, 0], ["Ni", "2g", 0, 0.5, 0.6181], ["Ru", "1b", 0.5, 0.5, 0], ["Sb", "1c", 0.5, 0.5, 0.5], ["Sb", "1d", 0, 0, 0.5], ["Sb", "2g", 0, 0.5, 0.8666]], "relaxed_in": "r²SCAN", "starting_structure": "a calculated one from the Alexandria database"}, "ground_state": {"method": "r²SCAN", "program": "dft", "energy_above_hull_meV_per_atom": 46, "magnetic_order": "ferromagnetic", "kind_of_order_is_decided_in_this_method": false}, "notes_on_the_results": {"notes": ["The plasma frequency is 3.55 eV in the ab plane and 2.57 along c, with a root mean square of 3.26.", "The resistivity times λ is 18.6 × 10⁻¹⁶ Ω m² in the ab plane and 36.1 along c, with a harmonic mean of 22.2.", "The mean plasma frequency is 2.45 eV for the majority spin and 2.15 eV for the minority spin, which add in squares. In these sums the two spins have 0.23 and 0.22 states per eV and atom, with root-mean-square velocities of 4.57 and 4.05 × 10⁵ m/s. With one relaxation time, the current's spin polarisation is 13%, in favour of the majority spin.", "The remaining notes are on the crystal's structure and ground state.", "The magnetic order is undecided, since the lowest states are too close to rank with confidence."]}, "run_times": {"this_property": ["r²SCAN single point with band energies, 19 runs (10 atoms, 512 k-points, spin-polarised): from 21 s (bands at 105 k-points) to 3.5 min (bands at 622 k-points) on 16 vCPUs, summing to 35 min.", "BoltzTraP2, band interpolation and Boltzmann transport, 5 runs (10 atoms, 11 bands): from 3 s (50 irreducible k-points) to 22 s (1,617 irreducible k-points) on 4 vCPUs (AMD EPYC), summing to 41 s.", "BoltzTraP2, band interpolation and Boltzmann transport (10 atoms, 12 bands, 4,356 irreducible k-points): 91 s on 32 vCPUs (AMD EPYC).", "Together these used 10 vCPU-hours."]}}